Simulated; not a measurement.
{"formula": "Mg2TeSe", "space_group": "Cm", "property": "point defect", "of": {"defect": "Te on Se's site", "site": ["Se", "2a", 0.9257, 0, 0.2862]}, "method": {"name": "HSE06 supercell at one k-point, with the atoms held where r²SCAN+rVV10 left them after a search in PBEsol, and corrected for its size", "program": "VASP 6.6.1, with our DFT code for the band gap and the permittivities, and pydefect 0.10.1 for the correction", "known_error": "This sort of defect wasn't checked systematically, but donors' levels deeper than 0.1 eV were 0.3 eV from measured ones on average, and anion vacancies' 0.5 eV; it binds localised holes less deeply than our study in r²SCAN, by up to 2 eV in the widest gaps."}, "notes": ["Charges from +2 to −2 were calculated, in a supercell of 48 atoms whose images lie 11.5 Å apart. There, at one mean-value k-point, away from Γ, VASP relaxed 17 defect structures with PBEsol, and then, with r²SCAN+rVV10, the best at each charge that the defect held. A relaxation stops, often at its first step in the second functional, once it is predicted to gain under 4 meV more in the first or 8 meV in the second, and that gain is counted. One that runs out of steps may have up to 50 meV left. The size correction (after Kumagai and Oba) uses a static permittivity of 7.0 to 7.1 by axis. Of two sites it is on the one that is lowest at a charge of 0, by 0.00 eV in PBEsol. Its other charges were started only there, and on another site its levels may differ.", "An electron that might trap itself beside it wasn't sought. Only the nearest neighbours are listed, so longer bonds may be left out.", "The remaining notes are on the crystal's structure and ground state.", "The gap in r²SCAN+rVV10 is typically 20 to 30% too narrow, by our tests.", "With spin–orbit coupling a gap in r²SCAN+rVV10 is usually too narrow, so it needn't be nearer the real one than the gap without."], "caution": "Some of these results are doubtful; see the notes after them.", "values": {"host_band_gap_eV": 3.01, "stable_charges": [0], "transition_levels": []}, "structure": {"cell": {"a": 14.476, "b": 4.377, "c": 7.567, "beta": 100.3}, "sites": [["Mg", "2a", 0, 0, 0], ["Mg", "2a", 0.2345, 0, 0.7426], ["Mg", "2a", 0.4795, 0, 0.4596], ["Mg", "2a", 0.7451, 0, 0.2121], ["Te", "2a", 0.4294, 0, 0.7971], ["Te", "2a", 0.6741, 0, 0.5307], ["Se", "2a", 0.1814, 0, 0.0488], ["Se", "2a", 0.9257, 0, 0.2862]], "relaxed_in": "r²SCAN+rVV10", "starting_structure": "a calculated one from the Alexandria database"}, "ground_state": {"method": "r²SCAN+rVV10", "program": "our DFT code", "energy_above_hull_meV_per_atom": 26, "magnetic_order": "none"}, "notes_on_the_results": {"notes": ["VASP then ran HSE06 on three of the defect's structures and on the perfect cell, with the atoms held. Those are the states that were stable in r²SCAN or might become so, and the hybrid hasn't tested any other charge. The valence-band top is the perfect cell's highest level, moved by r²SCAN's step from its k-point to the true top, and the gap of 3.0 eV is HSE06's by our DFT code. These values leave out spin–orbit coupling, which narrows the ground state's gap by 0.10 eV.", "The defect is neutral at every Fermi level, with no level found in the gap. No positive state was found to be stable in the gap (though the crossing (+1/0) lies only 0.35 eV inside the valence band). No negative state was found to be stable in the gap.", "Counting from the valence-band top, the study from r²SCAN+rVV10's energies, in the same gap, has (+1/0) at 0.01 eV. That study's energy at a charge of +1 isn't plain r²SCAN's, whose self-interaction tends to spread a carrier. The trapped hole's energy is taken from its orbital, as calculated in the same structure without that carrier.", "At a charge of 0, it has 4 Mg at 2.76 Å, where Se had 4 Mg at 2.59 Å.", "At a charge of −2 at least one starting structure didn't settle, or rearranged the whole cell, and is left out.", "HSE06 often makes so wide a gap too narrow, by a few tenths of an eV or, in the widest, by over 2 eV, so levels may lie further from one edge or both than is given, and one just inside the true gap may be missed.", "Another form of this crystal is 3 meV per atom lower, so this one may be unstable to a distortion that this supercell can't hold."]}, "run_times": {"this_property": ["Our DFT code, r²SCAN single point, 2 runs (8 atoms): 9 s (48 k-points) and 21 s (160 k-points) on 4 vCPUs (AMD EPYC).", "Our DFT code, r²SCAN single point with band energies, 3 runs (8 atoms, 48 k-points): from 12 s (bands at 16 k-points) to 26 s (bands at 97 k-points) on 4 vCPUs (AMD EPYC), summing to 50 s.", "Our DFT code, HSE06 single point with band energies (8 atoms, 48 k-points, bands at 1 k-point): 46 s on 16 vCPUs (AMD EPYC).", "Our DFT code, r²SCAN single point with band energies (8 atoms, 80 k-points, bands at 4 k-points): 24 s on 4 vCPUs (Intel Xeon).", "Our DFT code, r²SCAN DFPT Γ-point phonons, permittivity and Born charges with their ground state (8 atoms, 72 k-points, further k-points of its own for the field's response): 55 s on 16 vCPUs (Intel Xeon).", "pydefect, finite-size charge corrections, 27 runs: 1 to 4 s each on 4 vCPUs, summing to 59 s.", "Its runs, timed or not, include those on the perfect crystal, and the semilocal search for the defect's structures."]}}